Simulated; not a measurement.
{"formula": "K2CrSe3", "space_group": "C2/c", "property": "magnetic ordering temperature, exchange couplings and magnons", "method": {"name": "r²SCAN+rVV10 fit to collinear orders' energies, with a classical Monte Carlo", "program": "The DFT code and UppASD 6.0.2", "known_error": "On insulators in our tests, it came within a quarter of the measured ordering temperature for 8 of 17, and was mostly too high."}, "notes": ["These values belong to the calculated collinear order, which may well not be the real one, and another order would have others.", "The couplings are from the energies of collinear orders, with the relaxed crystal held. 12 runs were made, in cells of up to 24 atoms. The k-meshes have 60 to 147 points.", "The Curie–Weiss temperature is much rougher than an ordering temperature, and can have the wrong sign where couplings compete.", "A coupling's neighbours are the number of such pairs that an atom of its first site has, on average.", "With the same couplings, quantum spins S would have mean-field and Curie–Weiss temperatures (S + 1)/S times as large as these classical ones.", "For Cr, Mn, Fe and Ni, r²SCAN's couplings are about 1.2 to 2.2 times too strong (judging by Alaei et al., arXiv:2504.15764). Classical spins order too low, which partly hides that in the temperature.", "The remaining notes are on the crystal's structure and ground state.", "r²SCAN+rVV10 can choose the wrong magnetic order, or give one to a crystal that really has none."], "caution": "The crystal's structure or ground state is in some doubt; see the notes after the results.", "structure": {"cell": {"a": 11.85, "b": 8.436, "c": 6.835, "beta": 97.88}, "sites": [["K", "8f", 0.1582, 0.1633, 0.1851], ["Cr", "4e", 0, 0.5778, 0.25], ["Se", "4e", 0, 0.8517, 0.25], ["Se", "8f", 0.1336, 0.4538, 0.4909]], "relaxed_in": "r²SCAN+rVV10", "starting_structure": "a calculated one from the Alexandria database"}, "values": {"curie_temperature_K": 60, "mean_field_temperature_K": 228, "curie_weiss_temperature_K": 228, "model_keeps_the_order": true, "magnon_bandwidth_meV": 118, "spin_wave_stiffness_meV_Å2": 65, "exchange_stiffness_pJ_per_m": 0.31, "mean_spins_with_what_they_induce_μB": {"Cr": 2.0}, "chief_couplings": [{"pair": "Cr–Cr", "distance_Å": 3.66, "neighbours": 2, "J_meV": 28.3}, {"pair": "Cr–Cr", "distance_Å": 7.27, "neighbours": 4, "J_meV": 0.6}]}, "ground_state": {"method": "r²SCAN+rVV10", "program": "dft", "energy_above_hull_meV_per_atom": 88, "magnetic_order": "ferromagnetic", "kind_of_order_is_decided_in_this_method": false}, "notes_on_the_results": {"notes": ["They are fitted to E = −Σ J e·e over pairs of unit vectors, so a positive J favours parallel spins. There are 4 couplings, out to 7.3 Å, which take in those of longer bonds. Of the couplings, 2 are too small to tell from none, and taken as none. The fit misses the energies by 0.88 meV per spin, where those energies span 59 meV per spin. So large a misfit could hide weak couplings that matter, so the results are rough. In this method it is a metal, whose couplings can reach much further than these cells show, so the fit is rougher than an insulator's.", "All of one atom's couplings add up to: Cr +59.0 meV.", "In the model this order is stable against every small turn, so no spiral, canting or other order lies lower.", "The magnons are from linear spin-wave theory without anisotropy. Their stiffness is the geometric mean of three principal values that run from 21 to 330 meV Å². The higher magnons would be broadened by the electrons' spin flips.", "The remaining notes are on the crystal's structure and ground state.", "The magnetic order is undecided, since the lowest states are too close to rank with confidence.", "The gap depends on the order: in r²SCAN+rVV10 and on the same k-points, another state, with opposed spins and no net moment, has a gap of 0.28 eV.", "Calculated moments can open a gap as narrow as this crystal's in one that is really a metal, as r²SCAN's do in TaSe₂, though a real gap may also be wider."]}, "run_times": {"this_property": ["r²SCAN+rVV10 single point, 12 runs (spin-polarised): from 22 s (12 atoms, 147 k-points) to 62 s (24 atoms, 60 k-points) on 16 vCPUs (Intel Xeon), summing to 7.6 min.", "UppASD, classical Heisenberg Monte Carlo temperature scan with the model's ground state and spin waves (2 spins and 6 couplings per cell, supercells of some thousands of spins): 15 s on 16 vCPUs (Intel Xeon).", "Together these used 2.1 vCPU-hours."]}}